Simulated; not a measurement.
{"formula": "LaNiCuGa2", "space_group": "P4/nmm", "property": "plasma frequency and Fermi velocity", "method": {"name": "r²SCAN", "program": "The DFT code and BoltzTraP2 26.3.1", "known_error": "In our tests on 28 metals, its plasma frequencies missed the measured ones by 13% in the median and were mostly too high, most of all in the magnets Fe and FeSn, at 1.7 and 2.6 times the measured."}, "notes": ["BoltzTraP2 interpolated the bands from 720 irreducible k-points. The sums over the Fermi surface are at 300 K, without spin–orbit coupling. The plasma frequency is Drude's, unscreened. All electrons are taken to have one mean free path λ, which isn't calculated. Correlations that make electrons heavier are left out."], "structure": {"origin_choice": 2, "cell": {"a": 4.241, "c": 9.939}, "sites": [["La", "2c", 0.25, 0.25, 0.2422], ["Ni", "2a", 0.75, 0.25, 0], ["Cu", "2c", 0.25, 0.25, 0.6335], ["Ga", "2b", 0.75, 0.25, 0.5], ["Ga", "2c", 0.25, 0.25, 0.8867]], "relaxed_in": "r²SCAN", "starting_structure": "a calculated one from the Open Quantum Materials Database"}, "values": {"plasma_frequency_eV": 4.32, "rms_fermi_velocity_1e5_m_per_s": 4.1, "resistivity_times_mean_free_path_1e-16_ohm_m2": 12.0, "lowest_plasma_frequency_eV": 3.25, "highest_plasma_frequency_eV": 4.76, "resistivity_times_mean_free_path_along_best_axis_1e-16_ohm_m2": 9.7, "resistivity_times_mean_free_path_along_worst_axis_1e-16_ohm_m2": 22.7}, "ground_state": {"method": "r²SCAN", "program": "dft", "energy_above_hull_meV_per_atom": 25, "magnetic_order": "none"}, "notes_on_the_results": {"notes": ["The plasma frequency is 4.76 eV in the ab plane and 3.25 along c, with a root mean square of 4.32. On their own k-mesh, these sums have 0.76 states per eV and atom at the Fermi level.", "The resistivity times λ is 9.70 × 10⁻¹⁶ Ω m² in the ab plane and 22.7 along c, with a harmonic mean of 12.0."]}, "run_times": {"this_property": ["r²SCAN single point with band energies (10 atoms, 256 k-points, bands at 50 k-points): 15 s on 4 vCPUs (AMD EPYC).", "r²SCAN single point with band energies, 6 runs (10 atoms, 256 k-points): from 9 s (bands at 126 k-points) to 22 s (bands at 320 k-points) on 16 vCPUs, summing to 91 s.", "BoltzTraP2, band interpolation and Boltzmann transport, 4 runs (10 atoms, 8 bands): from 4 s (126 irreducible k-points) to 7 s (720 irreducible k-points) on 4 vCPUs (AMD EPYC), summing to 21 s.", "Together these used 27 vCPU-minutes."]}}